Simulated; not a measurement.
{"formula": "MgGaAlS4", "space_group": "I-4", "property": "Raman spectrum", "method": {"name": "harmonic modes at Γ, from force constants, Born charges and Raman tensors by perturbation theory in r²SCAN, with Placzek's formula for a powder's areas at 532 nm and 300 K, off resonance", "program": "The DFT code, with our own scripts for the modes, their symmetries and their areas", "known_error": "In our tests on 40 insulators, half of 110 measured Raman lines were met within 1.4%, and nine in ten within 7%; the line of largest area was the one that is measured strongest in 8 of 10 crystals (whose spectra we took from memory), and no efficiency was set against a measured one."}, "notes": ["Strongest means of largest area. Widths aren't calculated, and a narrow line may stand taller.", "Only a few kinds of bond are examined in naming a mode's motion, so it may also stretch others.", "Stability away from Γ wasn't calculated.", "The remaining notes are on the crystal's structure and ground state.", "The gap in r²SCAN is typically 20 to 30% too narrow, by our tests."], "structure": {"cell": {"a": 5.52, "c": 10.179}, "sites": [["Mg", "2a", 0, 0, 0], ["Ga", "2b", 0, 0, 0.5], ["Al", "2c", 0, 0.5, 0.25], ["S", "8g", 0.2314, 0.242, 0.3676]], "relaxed_in": "r²SCAN", "starting_structure": "a calculated one, made by putting other elements into a structure from the Materials Project or the Crystallography Open Database and relaxing it with the learned potential PET-OMat"}, "values": {"lines_allowed_by_symmetry": 13, "strongest_line_cm-1": 214, "strongest_line_percent_of_area": 58, "strongest_line_efficiency_1e-9_per_cm_per_sr": 580, "total_efficiency_1e-9_per_cm_per_sr": 1000, "lines": [{"frequency_cm-1": 125, "symmetry": "E", "area_percent_of_strongest": 24, "kinetic_energy_and_motion": "S 69%, Ga 16%"}, {"frequency_cm-1": 138, "symmetry": "B", "area_percent_of_strongest": 3, "kinetic_energy_and_motion": "Ga 38%, Mg 36%, S 26%"}, {"frequency_cm-1": 171, "symmetry": "E", "area_percent_of_strongest": 5, "kinetic_energy_and_motion": "S 38%, Ga 28%, Al 18%"}, {"frequency_cm-1": 208, "symmetry": "B", "area_percent_of_strongest": 3, "kinetic_energy_and_motion": "S 73%, Al 26%"}, {"frequency_cm-1": 214, "symmetry": "A", "area_percent_of_strongest": 100, "kinetic_energy_and_motion": "S 100%"}, {"frequency_cm-1": 304, "symmetry": "A", "area_percent_of_strongest": 21, "kinetic_energy_and_motion": "S 100%"}, {"frequency_cm-1": 312, "symmetry": "E", "area_percent_of_strongest": 2, "kinetic_energy_and_motion": "Mg 45%, S 36%, Ga 16%"}, {"frequency_cm-1": 324, "symmetry": "B", "area_percent_of_strongest": 2, "kinetic_energy_and_motion": "Mg 36%, S 31%, Ga 27%"}, {"frequency_cm-1": 348, "symmetry": "E", "area_percent_of_strongest": 4, "kinetic_energy_and_motion": "S 68%, Mg 19%; stretches Ga–S"}, {"frequency_cm-1": 365, "symmetry": "B", "area_percent_of_strongest": 2, "kinetic_energy_and_motion": "S 76%, Mg 17%; stretches Ga–S"}, {"frequency_cm-1": 365, "symmetry": "A", "area_percent_of_strongest": 6, "kinetic_energy_and_motion": "S 100%"}, {"frequency_cm-1": 411, "symmetry": "B", "area_percent_of_strongest": "<1", "kinetic_energy_and_motion": "Al 57%, S 43%; stretches Al–S"}, {"frequency_cm-1": 448, "symmetry": "E", "area_percent_of_strongest": "<1", "kinetic_energy_and_motion": "Al 62%, S 38%; stretches Al–S"}], "optical_modes_by_where_symmetry_allows_them": {"Raman": "3A", "Raman and infrared": "5B + 5E"}, "mean_electronic_permittivity": 4.51}, "ground_state": {"method": "r²SCAN", "program": "dft", "energy_above_hull_meV_per_atom": 8, "magnetic_order": "none"}, "notes_on_the_results": {"notes": ["In the vibration at 214 cm⁻¹, with the largest move of an atom taken as 0.1 Å, the first-order changes of length include +0.03 Å for Al–S (2.26 Å long), +0.02 Å for Ga–S (2.29 Å long) and +0.05 Å for Mg–S (2.46 Å long).", "Polar modes are given at their transverse frequencies, with only the Raman area that is scattered within about 15 cm⁻¹ of those. Their longitudinal and oblique waves scatter at other frequencies, up to 490 cm⁻¹, and are left out of the lines, the total and the shares."]}, "run_times": {"this_property": ["r²SCAN DFPT Γ-point phonons, permittivity and Born charges with their ground state (7 atoms, 4×4×4 k-mesh, further k-points of its own for the field's response): 18 s on 16 vCPUs (AMD EPYC).", "r²SCAN DFPT Raman tensors and χ⁽²⁾ with their ground state (7 atoms, 3×3×3 k-mesh, 6×6×6 k-mesh for the density and further k-points of its own for the field's response): 56 s on 16 vCPUs (AMD EPYC).", "Together these used 20 vCPU-minutes."]}}